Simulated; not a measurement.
{"formula": "C8H16N4O2", "space_group": "P2_1/c", "property": "spin–orbit splittings at the band edges", "method": {"name": "r²SCAN with spin–orbit coupling", "program": "dft", "known_error": "In our tests on 11 semiconductors with no atom heavier than tellurium, r²SCAN's split-off energies were typically 5% under the measured ones (in Carrier and Wei, arXiv:cond-mat/0403409), while its gaps are usually too narrow, and its spin splittings have had only one test against measurement (Sakano et al., arXiv:1205.3005)."}, "notes": ["The bands, and so the gap, were made self-consistent with spin–orbit coupling, with no atom moved.", "The crystal has an inversion, which with time reversal keeps every level twofold, so no band's spins are split.", "The remaining notes are on the crystal's structure and ground state.", "In a crystal of molecules, the gap in r²SCAN+rVV10 was typically 35 to 45% narrower than by G₀W₀ in our tests."], "structure": {"cell": {"a": 9.67, "b": 6.339, "c": 7.732, "beta": 112.16}, "sites": [["C", "4e", 0.0928, 0.0048, 0.2661], ["C", "4e", 0.2168, 0.1663, 0.339], ["C", "4e", 0.2655, 0.7369, 0.286], ["C", "4e", 0.3936, 0.607, 0.8562], ["H", "4e", -0.0073, 0.0773, 0.1657], ["H", "4e", 0.068, 0.5619, 0.8825], ["H", "4e", 0.1873, 0.213, 0.92], ["H", "4e", 0.2335, 0.245, 0.2209], ["H", "4e", 0.2487, 0.6642, 0.4059], ["H", "4e", 0.2911, 0.6149, 0.2029], ["H", "4e", 0.4145, 0.5365, 0.7377], ["H", "4e", 0.489, 0.2243, 0.9135], ["O", "4e", 0.1326, 0.6608, 0.6683], ["N", "4e", 0.3532, 0.0616, 0.4595], ["N", "4e", 0.4714, 0.2141, 0.5265]], "relaxed_in": "r²SCAN+rVV10", "starting_structure": "a measured one from the Crystallography Open Database"}, "values": {"r²SCAN_gap_without_the_coupling_eV": 5.04, "r²SCAN_gap_with_the_coupling_eV": 5.04, "valence_top_at": "Γ", "conduction_bottom_at": "Γ", "valence_spin_splitting_meV": 0, "valence_spin_splitting_coefficient_α_eV_Å": 0, "conduction_spin_splitting_meV": 0, "conduction_spin_splitting_coefficient_α_eV_Å": 0}, "ground_state": {"method": "r²SCAN+rVV10", "program": "dft", "energy_above_hull_meV_per_atom": 266, "magnetic_order": "none"}, "notes_on_the_results": {"notes": ["Without the coupling, neither edge is a threefold level that lies clear of the other bands, so no split-off energy is given.", "The remaining notes are on the crystal's structure and ground state.", "Another structure of this formula, a measured one (COD 2218069) in space group Pnma, made of separate C₄H₈ON₂ molecules, lies 180 meV per atom below the crystal."]}, "run_times": {"this_property": ["r²SCAN single point, 2 runs (60 atoms): 7 s (24 k-points) and 12 s (100 k-points) on 16 vCPUs.", "r²SCAN single point with band energies, 2 runs (60 atoms, 24 k-points): 4 s (bands at 5 k-points) and 23 s (bands at 70 k-points) on 16 vCPUs.", "r²SCAN+SOC single point with band energies (60 atoms, 24 k-points, with a search for the band edges over many further k-points): 22 s on 16 vCPUs (Intel Xeon).", "Together these used 18 vCPU-minutes."]}}